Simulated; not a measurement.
{"formula": "BiIrS", "space_group": "P2_13", "property": "point defect", "of": {"defect": "Ir vacancy"}, "method": {"name": "r²SCAN supercell at one k-point, searched from several starting structures in PBEsol, corrected for its size, and set against HSE06's band edges", "program": "VASP 6.6.1, with our DFT code for the band edges and the permittivity, and pydefect 0.10.1 for the correction", "known_error": "This sort of defect wasn't checked systematically, but donors' levels deeper than 0.1 eV were 0.4 eV from measured ones on average, and anion vacancies' 0.6 eV; formation energies were 0.5 eV off for Schottky and Frenkel pairs, nearly all in halides, and a like calculation of neutral oxygen vacancies was 0.8 eV off."}, "notes": ["This method has missed carriers that trap themselves on low-spin Co in its oxides, so it may miss one on Ir here, and a level near a band edge may in truth be deeper.", "The remaining notes are on the crystal's structure and ground state.", "Without spin–orbit coupling, the gap in r²SCAN of a compound of Pb, Bi or Po can be far wider than the real one, as it is in PbTe and Bi₂Te₃.", "With spin–orbit coupling a gap in r²SCAN is usually too narrow, so it needn't be nearer the real one than the gap without."], "caution": "Some of these results are doubtful; see the notes after them.", "structure": {"cell": {"a": 6.185}, "sites": [["Bi", "4a", 0.3711, 0.3711, 0.3711], ["Ir", "4a", 0.0217, 0.0217, 0.0217], ["S", "4a", 0.6175, 0.6175, 0.6175]], "relaxed_in": "r²SCAN", "starting_structure": "a calculated one from the Materials Project"}, "values": {"host_band_gap_eV": 1.4, "stable_charges": null, "transition_levels": [{"charges": "+1/0", "above_valence_band_eV": null, "below_conduction_band_eV": null}, {"charges": "0/-1", "above_valence_band_eV": null, "below_conduction_band_eV": null}, {"charges": "-1/-2", "above_valence_band_eV": null, "below_conduction_band_eV": null}, {"charges": "-2/-3", "above_valence_band_eV": null, "below_conduction_band_eV": null}], "formation_energy_with_fermi_level_at_valence_band_top_eV": {"+1": null, "0": null, "-1": null, "-2": null, "-3": 4.22}, "formation_energy_with_fermi_level_in_mid_gap_eV": 2.12, "growth_for_these_energies": {"favours_the_defect": "most", "chemical_potentials_from_elements_at_0_K_eV": {"Ir": -0.32}, "in_equilibrium_with": ["elemental Bi", "solid Bi₂S₃ from the Materials Project"]}, "opposite_growth": {"chemical_potentials_from_elements_at_0_K_eV": {"Ir": 0.0}, "in_equilibrium_with": ["elemental Ir"], "adds_to_formation_energy_eV": 0.32}, "unpaired_electrons": {"+1": 0, "0": 1, "-1": 0, "-2": 1, "-3": 0}}, "ground_state": {"method": "r²SCAN", "program": "our DFT code", "energy_above_hull_meV_per_atom": 0, "magnetic_order": "none"}, "notes_on_the_results": {"notes": ["Charges from +3 to −3 were calculated, in a supercell of 48 atoms whose images lie 10.7 Å apart. There, at one mean-value k-point, away from Γ, VASP relaxed 21 defect structures with PBEsol, and then, with r²SCAN, the best at each charge that the defect held. A relaxation stops, often at its first step in the second functional, once it is predicted to gain under 4 meV more in the first or 8 meV in the second, and that gain is counted. One that runs out of steps may have up to 50 meV left. The size correction (after Kumagai and Oba) uses a static permittivity of 26.", "Aligned by the mean electrostatic potential, HSE06's valence-band top lies 0.31 eV below r²SCAN's, and its conduction-band bottom 0.14 eV above r²SCAN's, whose gap is 0.94 eV with the supercell's settings. These values leave out spin–orbit coupling, which narrows the ground state's gap by 0.18 eV. Unless it is said below, a deep level stays put while those edges move, so its depth changes by that edge's shift.", "At a charge of +2, +1, 0, −1 and −2 the hole has a wide orbital made of the band's own states, so that hole's energy is counted from the valence-band top, and moves with it from r²SCAN to HSE06. It isn't clear whether one of its orbitals shifts with a band edge from r²SCAN to HSE06, which leaves its level (+2/+1), its level (−1/−2) and its level (−2/−3) unsettled.", "At a charge of +1, its 3 nearest S (at first 2.46 Å away) move about 0.1 Å outwards, and its 3 nearest Bi (at first 2.69 Å away) move about 0.05 Å inwards. At a charge of 0, with one unpaired electron and 51% of the atoms' spin on two Bi and three Ir, its 3 nearest S (at first 2.46 Å away) move about 0.1 Å outwards, and its 3 nearest Bi (at first 2.69 Å away) move about 0.1 Å inwards. At a charge of +2, with one unpaired electron and 40% of the atoms' spin on two Ir, one S and one Bi, its 3 nearest S (at first 2.46 Å away) move about 0.1 Å outwards, and its 3 nearest Bi (at first 2.69 Å away) move about 0.05 Å inwards. At a charge of −1, its 3 nearest S (at first 2.46 Å away) move about 0.1 Å outwards, and its 3 nearest Bi (at first 2.69 Å away) move about 0.1 Å inwards. At a charge of −2, with one unpaired electron and 33% of the atoms' spin on one Bi and one Ir, its 3 nearest S (at first 2.46 Å away) move about 0.1 Å outwards, and its 3 nearest Bi (at first 2.69 Å away) move about 0.15 Å inwards.", "At a charge of −2 the defect can capture an electron from the conduction-band bottom, which frees 0.80 eV. Its luminescence isn't settled, since its level (−2/−3) turns on whether one of its orbitals moves with a band edge, which is in doubt, so these numbers are only for information. The atoms then move, by 1.5 amu^½ Å in mass-weighted distance, and give 0.09 eV to phonons, so the emission peaks at 0.71 eV. Of that relaxation, 0.03 eV is the correction for the cell's size, mostly for the ions' polarisation beyond it. The motion and its forces are only those within the cell. They relax too little within the cell for the phonons' energy to be told from noise, but by a classical estimate the band is 0.16 eV wide at half its height at 300 K. As it came, that energy is 22 meV, for a Huang–Rhys factor of 4.0, which is only for information. The two states' parabolas cross 1.4 eV up, which is the classical barrier to capture without light. Any error in HSE06's gap passes into these energies.", "These further numbers aren't settled. A state at a charge of +3 isn't counted, since a carrier is too loosely held for this method to be trusted on its energy. If it is counted, then by r²SCAN's own states, at +3, +2, +1, 0, −1, −2 and −3, (+3/+2) lies 0.09 eV above the valence-band top. A carrier in a wide orbital is counted from its band edge there, and moves with it from r²SCAN to HSE06. The energy of so spread a hole depends on the cell. At its one k-point, the perfect crystal's highest filled level lies 0.23 eV below the valence-band top.", "The energy at a charge of +2 turns on whether one of its orbitals shifts with a band edge from r²SCAN to HSE06, so neither that nor its levels are settled. A separate search, for the crystal's doping limits, found this defect lower, with a formation energy at the valence-band top of 2.83 eV at a charge of −1. So which charges are stable isn't settled, nor is any level or energy that this undercuts. Two or more of the vacancy's holes can bond the anions around it in many ways, and the search began from few of those. In our tests on cations' vacancies a wider one lowered some states by over 1 eV, and changed the stable charges of 25 of 38, mostly by adding a positive one low in the gap. So at the charges that hold that many holes the energy may be too high, and a stable charge or a level may be missing or wrong. Whether a charge more positive than +1 is stable isn't known, since that turns on an energy that this method can't give.", "These numbers aren't settled, and are only for information. The charges that came out stable are +2, +1, 0, −1, −2 and −3. With the Fermi level at the valence-band top, the formation energy came out at 2.49 eV at a charge of +2, 2.65 eV at +1, 2.85 eV at 0, 3.19 eV at −1 and 3.62 eV at −2. Counted from the valence-band top, the runs put the level (+2/+1) at 0.16 eV, the level (+1/0) at 0.19 eV, the level (0/−1) at 0.34 eV, the level (−1/−2) at 0.42 eV and the level (−2/−3) at 0.60 eV.", "Its structure at a charge of −3 isn't described here, and may differ by bonds that are broken or made."]}, "run_times": {"this_property": ["Our DFT code, r²SCAN single point (12 atoms, 54 k-points): 10 s on 4 vCPUs (AMD EPYC).", "Our DFT code, HSE06 single point with band energies (12 atoms, 54 k-points, bands at 4 k-points): 89 s on 16 vCPUs (AMD EPYC).", "Our DFT code, r²SCAN single point with band energies (12 atoms, 5×5×5 k-mesh, bands at 4 k-points): 10 s on 4 vCPUs (AMD EPYC).", "Our DFT code, r²SCAN DFPT Γ-point phonons, permittivity and Born charges with their ground state (12 atoms, 5×5×5 k-mesh, further k-points of its own for the field's response): 46 s on 16 vCPUs (AMD EPYC).", "pydefect, finite-size charge corrections, 26 runs: 2 to 3 s each on 4 vCPUs, summing to 53 s.", "Its runs, timed or not, include those on the perfect crystal, and any on an element, but not those behind its hull of competing phases."]}}